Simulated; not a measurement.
{"formula": "C16H10F2N2", "space_group": "P2_1/c", "property": "spin–orbit splittings at the band edges", "method": {"name": "r²SCAN with spin–orbit coupling", "program": "dft", "known_error": "In our tests on 11 semiconductors with no atom heavier than tellurium, r²SCAN's split-off energies were typically 5% under the measured ones (in Carrier and Wei, arXiv:cond-mat/0403409), while its gaps are usually too narrow, and its spin splittings have had only one test against measurement (Sakano et al., arXiv:1205.3005)."}, "notes": ["The bands, and so the gap, were made self-consistent with spin–orbit coupling, with no atom moved.", "The crystal has an inversion, which with time reversal keeps every level twofold, so no band's spins are split.", "Coordinates of k are in the reciprocal axes of the conventional cell.", "The remaining notes are on the crystal's structure and ground state.", "In a crystal of molecules, the gap in r²SCAN+rVV10 was typically 35 to 45% narrower than by G₀W₀ in our tests."], "values": {"r²SCAN_gap_without_the_coupling_eV": 2.58, "r²SCAN_gap_with_the_coupling_eV": 2.58, "valence_top_at": "near k = (0, 0, 0.33)", "conduction_bottom_at": "zone-boundary point k = (0.5, 0, 0)", "valence_spin_splitting_meV": 0, "valence_spin_splitting_coefficient_α_eV_Å": 0, "conduction_spin_splitting_meV": 0, "conduction_spin_splitting_coefficient_α_eV_Å": 0}, "structure": {"cell": {"a": 3.672, "b": 11.529, "c": 13.289, "beta": 92.41}, "sites": [["C", "4e", 0.0248, 0.1125, 0.0209], ["C", "4e", 0.0933, 0.5338, 0.4069], ["C", "4e", 0.1279, 0.0146, 0.726], ["C", "4e", 0.1811, 0.5663, 0.3038], ["C", "4e", 0.2026, 0.5124, 0.1275], ["C", "4e", 0.3168, 0.6744, 0.2768], ["C", "4e", 0.337, 0.6214, 0.1041], ["C", "4e", 0.3975, 0.7036, 0.1795], ["H", "4e", 0.0206, 0.0989, 0.7449], ["H", "4e", 0.0514, 0.2041, 0.0378], ["H", "4e", 0.1543, 0.0518, 0.5689], ["H", "4e", 0.3977, 0.6431, 0.0272], ["H", "4e", 0.511, 0.7119, 0.6633], ["N", "4e", 0.1168, 0.0793, 0.93], ["F", "4e", 0.385, 0.7447, 0.8496]], "relaxed_in": "r²SCAN+rVV10", "starting_structure": "a measured one from the Crystallography Open Database"}, "ground_state": {"method": "r²SCAN+rVV10", "program": "dft", "energy_above_hull_meV_per_atom": 303, "magnetic_order": "none"}, "notes_on_the_results": {"notes": ["Without the coupling, neither edge is a threefold level that lies clear of the other bands, so no split-off energy is given.", "The remaining notes are on the crystal's structure and ground state.", "Its volume ends 7% smaller than in the measured structure from which it began. The calculation leaves out thermal and zero-point expansion."]}, "run_times": {"this_property": ["r²SCAN single point, 2 runs (60 atoms): 12 s (20 k-points) and 15 s (72 k-points) on 16 vCPUs.", "r²SCAN single point with band energies, 3 runs (60 atoms, 20 k-points): from 11 s (bands at 34 k-points) to 23 s (bands at 69 k-points) on 16 vCPUs (AMD EPYC), summing to 51 s.", "r²SCAN+SOC single point with band energies (60 atoms, 20 k-points, with a search for the band edges over many further k-points): 23 s on 16 vCPUs (AMD EPYC).", "Together these used 27 vCPU-minutes."]}}